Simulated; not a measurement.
{"formula": "CaTe2O5", "space_group": "P2_1/c", "property": "lattice thermal conductivity", "of": {"temperature_K": 300}, "method": {"name": "the phonons' Boltzmann equation with three-phonon, four-phonon and isotope scattering, and wave-like tunnelling between branches, on forces from r²SCAN", "program": "The DFT code, phono3py 4.13 and FourPhonon 1.3, with our own scripts for the force constants", "known_error": "In our test of r²SCAN near 300 K on 7 crystals with such strongly damped phonons, it was typically a factor of 1.4 from the measured value, and mostly too low."}, "notes": ["The conductivity is a mean over directions, for the perfect lattice as it is at 0 K, whether or not that survives to this temperature.", "The force constants were fitted to the forces in 70 randomly displaced supercells, with Born charges found by perturbation theory with r²SCAN.", "The strongest bonds set the cubic forces' share, which says little of a loosely held atom.", "The carriers' medians are weighted by the heat that each mode carries, and that of the free path needn't be the product of the other two. These medians follow whichever modes still carry the heat, so more scattering can raise them.", "Branches are counted from the lowest at each wavevector.", "The phonons' mesh has 175 wavevectors, and a listed mode's share of the heat is that of all its equivalent wavevectors together. The modes nearest Γ also stand for the longer waves that the mesh misses, so their shares, and those of the lowest frequencies, depend on the mesh.", "Tunnelling between branches is in the conductivity, and is left out of the shares of the heat and of the medians.", "The grains' walls are taken to scatter every phonon. The values by axis within one grain have the bulk crystal's tunnelling.", "An element's sites are numbered in the order in which the structure lists them.", "Wavevectors q are in the reciprocal axes of the conventional cell.", "The values leave out spin–orbit coupling.", "The remaining notes are on the crystal's structure and ground state.", "The gap in r²SCAN is typically 20 to 30% too narrow, by our tests."], "caution": "Some of these results are doubtful; see the notes after them.", "values": {"conductivity_W_per_m_K": 1.3, "conductivity_by_axis_W_per_m_K": {"a": 1.4, "b": 1.1, "c": 1.8}, "principal_conductivities_W_per_m_K": [1.1, 1.1, 1.9], "isotopically_pure_conductivity_W_per_m_K": 1.3, "conductivity_in_100_nm_grains_W_per_m_K": 1.1, "conductivity_by_axis_within_one_100_nm_grain_W_per_m_K": {"a": 1.2, "b": 0.95, "c": 1.4}, "frequency_below_which_heat_is_carried_in_100_nm_grains_cm-1": {"50%": 36, "90%": 224}, "percent_of_heat_by_the_lowest_three_branches_in_100_nm_grains": 64, "lattice_thermal_diffusivity_mm2_per_s": 0.7, "isochoric_heat_capacity_MJ_per_m3_K": 1.91, "heat_carriers": {"median_free_path_nm": 20, "median_speed_km_per_s": 2.0, "median_lifetime_ps": 9.0, "percent_of_heat_capacity_that_carries_half_the_heat": 0.5}, "frequency_below_which_heat_is_carried_cm-1": {"50%": 33, "90%": 176}, "percent_of_heat_by_frequency_cm-1": {"0 to 50": 74, "50 to 100": 11, "100 to 150": 3, "150 to 200": 3, "200 to 250": 2, "250 to 300": 1, "300 to 350": 2, "over 350": 4}, "percent_of_heat_by_branch": {"1": 25, "2": 25, "3": 21, "4": 3, "5": 2, "6": 1, "7 to 96": 23}, "modes_that_carry_the_most_heat": [{"branch": 3, "at": "q = (1/5, 0, −1/5)", "equivalent_wavevectors": 2, "frequency_cm-1": 37, "speed_km_per_s": 4.3, "lifetime_ps": 14, "percent_of_heat": 4.2}, {"branch": 3, "at": "q = (1/5, 1/7, −1/5)", "equivalent_wavevectors": 4, "frequency_cm-1": 38, "speed_km_per_s": 3.5, "lifetime_ps": 9.1, "percent_of_heat": 3.4}, {"branch": 2, "at": "q = (0, 1/7, 0)", "equivalent_wavevectors": 2, "frequency_cm-1": 17, "speed_km_per_s": 2.0, "lifetime_ps": 38, "percent_of_heat": 3.0}, {"branch": 1, "at": "q = (1/5, 0, −1/5)", "equivalent_wavevectors": 2, "frequency_cm-1": 13, "speed_km_per_s": 1.9, "lifetime_ps": 52, "percent_of_heat": 3.0}, {"branch": 1, "at": "q = (0, 0, 1/5)", "equivalent_wavevectors": 2, "frequency_cm-1": 13, "speed_km_per_s": 2.1, "lifetime_ps": 50, "percent_of_heat": 3.0}, {"branch": 3, "at": "q = (0, 0, 1/5)", "equivalent_wavevectors": 2, "frequency_cm-1": 24, "speed_km_per_s": 3.5, "lifetime_ps": 16, "percent_of_heat": 2.8}, {"branch": 1, "at": "q = (0, 1/7, 1/5)", "equivalent_wavevectors": 4, "frequency_cm-1": 19, "speed_km_per_s": 2.3, "lifetime_ps": 17, "percent_of_heat": 2.8}, {"branch": 2, "at": "q = (1/5, 1/7, 0)", "equivalent_wavevectors": 4, "frequency_cm-1": 26, "speed_km_per_s": 2.9, "lifetime_ps": 10, "percent_of_heat": 2.7}], "heat_capacity_weighted_anharmonic_linewidth_percent_of_frequency": 4.5, "cubic_forces_at_classical_thermal_displacements_percent_of_harmonic": 15, "four_phonon_percent_of_heat_carrying_phonons_scattering": 14, "tunnelling_percent_of_conductivity": 30}, "structure": {"cell": {"a": 9.469, "b": 5.735, "c": 11.093, "beta": 114.76}, "sites": [["Ca", "4e", 0.0221, 0.2012, 0.1396], ["Te", "4e", 0.2612, 0.6809, 0.2215], ["Te", "4e", 0.3492, 0.143, 0.4901], ["O", "4e", 0.1171, 0.6428, 0.5866], ["O", "4e", 0.1391, 0.511, 0.2855], ["O", "4e", 0.2043, 0.522, 0.8453], ["O", "4e", 0.2253, 0.0883, 0.5977], ["O", "4e", 0.4779, 0.6066, 0.0909]], "relaxed_in": "r²SCAN", "starting_structure": "a measured one from the Crystallography Open Database"}, "ground_state": {"method": "r²SCAN", "program": "dft", "energy_above_hull_meV_per_atom": 0, "magnetic_order": "none"}, "notes_on_the_results": {"notes": ["The direction of the lowest principal value lies 18° from the normal to b and c.", "The conductivity would be 12% higher without four-phonon scattering, and unchanged in the relaxation-time approximation.", "Our own correction for the longest sound waves, which phono3py's mesh samples poorly, gives 13% of the conductivity.", "Tunnelling isn't calculated again for the mean values without four-phonon scattering, with one isotope of each element and in grains, but is held at 0.40 W/(m K).", "By the fitted force constants, the lowest optical mode at Γ is 56 cm⁻¹, with 79% of its kinetic energy on Te (55% on Te1 and 24% on Te2) and 11% on O; and the lowest mode of the waves that double the cell, at q = (1/2, 0, 0), is 23 cm⁻¹, moving the atoms mostly along b, with 61% of its kinetic energy on Te (45% on Te1 and 17% on Te2), 23% on O and 16% on Ca. Under 40 cm⁻¹ the fit can be off by tens of cm⁻¹, and can hide a weak instability.", "At 300 K its phonons are strongly damped. Heat then also shifts their frequencies, which is left out, and can change the value by a third or more.", "A separate calculation of its harmonic spectrum, by frozen waves, found no imaginary mode at its own wavevectors."]}, "run_times": {"this_property": ["Drawing of randomly displaced supercells: 3 s on 4 vCPUs (AMD EPYC).", "r²SCAN single point, 74 runs: from 14 s (96 atoms, 2 k-points) to 72 s (160 atoms, 6 k-points) on 16 vCPUs (AMD EPYC), summing to 41 min.", "r²SCAN DFPT permittivity and Born charges with their ground state (32 atoms, 16 k-points, further k-points of its own for the field's response): 33 s on 16 vCPUs (AMD EPYC).", "phono3py and FourPhonon, phonon Boltzmann transport with three-phonon scattering and randomly sampled four-phonon processes, after a fit of force constants to given forces (32 atoms, 175 three-phonon q-points): 9.4 min on 16 vCPUs (AMD EPYC).", "Together these used 14 vCPU-hours."]}}